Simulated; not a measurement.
{"formula": "AgAu12Zn3", "space_group": "P4/mmm", "property": "Bader charges", "method": {"name": "r²SCAN, with Bader's analysis of the density", "program": "our DFT code", "known_error": "In our tests on over 100 crystals, our DFT code's and VASP's mean charges of an element differed by 0.01 e in the median, and by about 0.3 e at most, in perchlorates, where our DFT code's match a calculation with all the electrons."}, "notes": ["Sites are numbered by element in the order of the structure's list, and are given only where an element's atoms differ by 0.05 e or more.", "A Bader charge is not an oxidation state: in a salt it's usually smaller, and in an alloy it also counts how the atoms share the space.", "Our own script averages the atoms' charges, and gives any maximum of the density on a bond between two like atoms of a non-metal or metalloid to those atoms.", "Electrons between the atoms, as in an electride, count as an atom's unless the density has a maximum there.", "The values leave out spin–orbit coupling."], "values": {"mean_charges_e": {"Ag": 0.28, "Au": -0.2, "Zn": 0.7}, "charges_of_unlike_sites_e": {"Au1": -0.12, "Au2": -0.22, "Au3": -0.21, "Au4": -0.17, "Au5": -0.23}, "mean_basin_volumes_Å3": {"Ag": 15.2, "Au": 18.3, "Zn": 11.6}}, "structure": {"cell": {"a": 4.079, "c": 16.202}, "sites": [["Ag", "1a", 0, 0, 0], ["Au", "1c", 0.5, 0.5, 0], ["Au", "1d", 0.5, 0.5, 0.5], ["Au", "2h", 0.5, 0.5, 0.2535], ["Au", "4i", 0, 0.5, 0.1298], ["Au", "4i", 0, 0.5, 0.3765], ["Zn", "1b", 0, 0, 0.5], ["Zn", "2g", 0, 0, 0.2502]], "relaxed_in": "r²SCAN", "starting_structure": "a calculated one from the Alexandria database"}, "ground_state": {"method": "r²SCAN", "program": "our DFT code", "energy_above_hull_meV_per_atom": 19, "magnetic_order": "none"}, "run_times": {"this_property": ["Our DFT code, r²SCAN single point with Bader charges (16 atoms, 768 k-points): 40 s on 16 vCPUs (Intel Xeon)."]}}